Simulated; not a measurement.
{"material": "amorphous SiO₂/largely crystalline HfO₂ with an oxide layer of B", "family": "dipole layers between amorphous silica and largely crystalline hafnia", "design": {"dopant": "B", "codopant": null, "share": 50}, "added_cations_1e14_per_cm2": {"B": 7.26}, "method": "Learned potentials made this structure. NEP89 quenched the two films, and PET-MAD relaxed them, and then, with every mass set to 25 u, melted the middle of the stack at 5000 K, held it at 3200 K for 4.5 ps, cooled it to 1400 K in 9 ps and then to 100 K, and relaxed it. r²SCAN at 500 eV (PAW, Γ point, dipole correction) then relaxed it for up to 12 steps, towards 0.12 eV/Å. Atoms tagged 0 stayed where the potentials put them, and those tagged 2 moved as one body. A threshold shift is the vacuum step of a blank, which is the same stack with a layer of HfO₂, less this stack's.", "check_against_measurements": "This method missed its check: for six elements, differences between mean shifts were 0.32 V off, where 0.25 was allowed and predicting no change gives 0.44. That supports a large change's direction, and not its size. The other quantities are unchecked. No measured shift was compared for B.", "limits": "There is no silicon channel, gate metal or fixed charge, and the layer was put at the interface by hand. The potentials have no explicit long-range electrostatics. PET-MAD's energies favour large dipoles more than r²SCAN's do, so it probably exaggerates differences between layers. The slab's free faces can set its gap.", "note": "This is one small glass. Its step scatters by about 0.8 V from glass to glass, so only the mean of many is a prediction. A state's shares are as the DFT code divides it among the atoms, and another division would give other shares.", "caution": "Some of these results are doubtful; see the notes after them.", "zero_of_the_shifts": "The blank only adds HfO₂ to HfO₂, which should shift nothing, yet its vacuum step lies 0.26 ± 0.05 V from that of the stack with no layer, for an unknown cause. So the zero of these shifts is unsure by about that much, and those from the blank were mostly more negative than the measured ones. This layer's mean shift is negative from the blank and positive from the stack with no layer, so the calculation doesn't show which way it moves a threshold.", "threshold_shift_of_all_cells_V": {"mean": -0.07, "standard_error": 0.08, "cells": 127, "mean_from_the_stack_with_no_layer": 0.189}, "r2SCAN": {"vacuum_step_hafnia_less_silica_eV": -1.767, "slab_gap_eV": 3.78, "highest_filled_state_shares": {"Si": 0.0, "O": 0.94, "Hf": 0.04, "B": 0.02}, "lowest_empty_state_shares": {"Si": 0.0, "O": 0.42, "Hf": 0.58, "B": 0.0}, "threshold_shift_V": -0.028, "largest_force_left_eV_per_angstrom": 1.088, "dopants": {"B": {"effective_coordination_number": 2.97, "oxygen_bond_angstrom": 1.372, "share_of_its_oxygens_on_Si": 0.1, "share_of_its_oxygens_on_Hf": 0.81}}, "Si_O_Si_bridges": 47, "oxygens_on_one_Si": 2, "O_O_bonds": 0}, "structure_from_the_learned_potentials": {"cell_angstrom": [10.5, 10.5, 29.0], "elements": "Si O O Si O O Si O O O O O O O O O O O Si Si O Si O O O O Si Si O O Si O O Si Si O Si O Si Si O O O O Si Si O O O O O O O Si Si O O O Si Si Si O O Si O O O Si O O O Si O O O O Hf O O O O Hf O O O O Hf O O O O O O Hf O Hf O O Hf O O O O Hf Hf Hf Hf Hf O Hf Hf Hf Hf O Hf Hf Hf O Hf O O O O Hf O Hf O O O O O O O O O O Hf O O Hf O Hf O O B O B O B O O B B O O B O O O O B B O O", "tags": "00100110100011011001000010011011101100100111100001101101110010010111010111121121111211222212122221221222112121112122112211122111221212221122211211111111111111111111", "positions_angstrom": [[9.808, 4.388, 6.248], [6.827, 3.411, 8.042], [9.718, 6.403, 12.301], [0.954, 9.727, 6.696], [6.502, 7.398, 5.7], [4.877, 6.7, 10.129], [2.998, 4.501, 9.396], [2.878, 5.903, 8.604], [8.685, 7.447, 10.036], [0.759, 0.532, 5.71], [5.803, 4.938, 6.252], [9.678, 7.114, 7.704], [5.258, 5.578, 12.484], [4.161, 1.158, 11.791], [9.866, 4.404, 7.863], [3.041, 8.358, 9.462], [9.451, 1.41, 12.118], [4.779, 7.23, 7.537], [6.358, 0.833, 6.684], [8.499, 0.294, 11.419], [8.28, 4.0, 5.854], [10.03, 7.358, 6.14], [0.396, 3.266, 5.755], [7.738, 0.859, 7.582], [6.434, 4.446, 10.435], [0.888, 8.255, 6.014], [6.811, 3.658, 6.446], [10.044, 6.908, 10.803], [2.28, 9.919, 11.452], [4.859, 0.7, 7.4], [0.1, 4.209, 9.269], [3.123, 7.36, 11.914], [5.931, 2.923, 12.469], [3.263, 0.778, 7.834], [5.838, 3.431, 9.306], [3.222, 4.846, 10.979], [3.914, 7.117, 8.88], [10.159, 9.804, 7.718], [5.7, 1.608, 11.532], [6.037, 6.415, 6.895], [4.265, 3.652, 8.861], [10.265, 3.811, 12.73], [5.859, 1.965, 9.96], [1.636, 3.717, 9.114], [4.117, 6.131, 11.474], [0.844, 1.93, 6.56], [7.196, 6.24, 8.054], [6.655, 10.052, 5.702], [10.175, 5.834, 5.574], [1.527, 1.958, 11.524], [0.105, 5.629, 10.009], [2.39, 1.992, 7.123], [0.734, 7.989, 10.818], [2.73, 0.921, 11.039], [7.415, 8.677, 6.097], [8.813, 9.41, 12.239], [9.933, 3.115, 10.25], [3.043, 0.968, 9.438], [9.21, 0.554, 8.229], [8.287, 7.394, 8.472], [10.49, 2.563, 11.682], [6.299, 2.237, 5.839], [8.869, 8.301, 5.452], [2.293, 8.398, 10.93], [10.222, 1.77, 7.76], [7.762, 4.759, 12.808], [6.909, 0.544, 11.72], [6.362, 4.437, 12.073], [7.6, 8.695, 7.739], [8.922, 0.286, 9.828], [2.43, 9.941, 7.364], [9.318, 5.073, 13.117], [6.367, 10.335, 19.87], [3.179, 4.281, 16.236], [4.184, 6.388, 18.216], [6.313, 8.999, 23.536], [3.423, 4.361, 18.196], [2.602, 0.297, 19.904], [2.815, 9.002, 23.538], [9.826, 7.85, 19.088], [10.028, 9.279, 16.759], [1.284, 2.18, 19.556], [7.706, 3.482, 18.16], [4.56, 6.596, 21.534], [9.414, 5.606, 14.744], [2.47, 1.285, 15.755], [4.558, 2.598, 23.11], [9.811, 6.56, 23.495], [1.062, 9.321, 21.725], [2.812, 3.747, 23.548], [8.826, 6.146, 16.956], [6.309, 1.305, 23.481], [2.264, 9.801, 17.067], [2.812, 10.436, 22.005], [1.054, 1.35, 21.525], [6.314, 10.436, 22.008], [4.558, 1.346, 21.524], [4.121, 0.784, 17.352], [9.813, 10.44, 22.011], [9.813, 9.004, 23.543], [9.803, 5.388, 19.861], [4.563, 9.319, 21.719], [8.062, 1.349, 21.529], [4.563, 7.852, 23.115], [4.426, 0.869, 19.276], [8.693, 0.352, 16.085], [1.059, 2.598, 23.115], [1.117, 2.569, 16.303], [6.306, 3.747, 23.538], [0.98, 6.475, 19.32], [0.509, 9.602, 18.568], [8.332, 6.492, 19.133], [8.065, 7.852, 23.115], [3.354, 2.651, 19.331], [6.31, 5.187, 22.014], [2.81, 5.188, 22.02], [5.157, 7.325, 19.616], [1.365, 3.657, 18.06], [1.062, 7.854, 23.12], [9.81, 1.308, 23.486], [1.898, 8.257, 19.241], [9.825, 2.7, 19.788], [9.972, 1.71, 15.686], [9.812, 5.19, 22.021], [8.065, 6.598, 21.533], [10.325, 7.505, 15.723], [3.607, 7.644, 15.544], [0.723, 1.113, 18.014], [8.062, 4.072, 21.728], [8.066, 9.321, 21.722], [2.581, 5.321, 19.883], [2.812, 6.559, 23.491], [9.758, 0.034, 19.913], [2.808, 1.305, 23.476], [1.061, 4.074, 21.733], [6.315, 6.556, 23.486], [3.114, 8.013, 17.416], [4.455, 8.943, 18.684], [4.557, 4.069, 21.723], [8.06, 2.601, 23.115], [9.809, 3.749, 23.547], [8.326, 1.582, 19.503], [1.415, 7.622, 14.645], [1.058, 6.601, 21.537], [7.716, 3.13, 16.775], [1.295, 6.787, 17.271], [8.673, 9.318, 13.611], [6.494, 5.778, 19.801], [2.649, 7.023, 14.806], [7.415, 1.871, 16.479], [2.799, 5.729, 14.362], [2.969, 0.455, 16.693], [7.107, 9.6, 18.938], [7.031, 8.214, 18.988], [5.365, 3.92, 17.942], [2.407, 4.696, 15.175], [9.198, 8.292, 14.327], [1.22, 4.058, 14.996], [8.063, 4.071, 15.86], [6.232, 2.271, 19.464], [8.715, 5.248, 15.914], [6.327, 3.286, 18.563], [8.037, 10.301, 14.34], [7.864, 10.367, 18.094]]}, "structure_after_r2SCAN": {"cell_angstrom": [10.5, 10.5, 29.0], "elements": "Si O O Si O O Si O O O O O O O O O O O Si Si O Si O O O O Si Si O O Si O O Si Si O Si O Si Si O O O O Si Si O O O O O O O Si Si O O O Si Si Si O O Si O O O Si O O O Si O O O O Hf O O O O Hf O O O O Hf O O O O O O Hf O Hf O O Hf O O O O Hf Hf Hf Hf Hf O Hf Hf Hf Hf O Hf Hf Hf O Hf O O O O Hf O Hf O O O O O O O O O O Hf O O Hf O Hf O O B O B O B O O B B O O B O O O O B B O O", "tags": "00100110100011011001000010011011101100100111100001101101110010010111010111121121111211222212122221221222112121112122112211122111221212221122211211111111111111111111", "positions_angstrom": [[9.808, 4.388, 6.248], [6.827, 3.411, 8.042], [9.684, 6.411, 12.245], [0.954, 9.727, 6.696], [6.502, 7.398, 5.7], [4.882, 6.659, 10.11], [2.996, 4.496, 9.386], [2.878, 5.903, 8.604], [8.7, 7.459, 10.025], [0.759, 0.532, 5.71], [5.803, 4.938, 6.252], [9.678, 7.114, 7.704], [5.307, 5.568, 12.466], [4.171, 1.107, 11.79], [9.866, 4.404, 7.863], [3.06, 8.359, 9.467], [9.435, 1.386, 12.092], [4.779, 7.23, 7.537], [6.358, 0.833, 6.684], [8.489, 0.263, 11.398], [8.28, 4.0, 5.854], [10.03, 7.358, 6.14], [0.396, 3.266, 5.755], [7.738, 0.859, 7.582], [6.445, 4.413, 10.42], [0.888, 8.255, 6.014], [6.811, 3.658, 6.446], [10.061, 6.9, 10.753], [2.299, 9.883, 11.466], [4.859, 0.7, 7.4], [0.103, 4.176, 9.253], [3.17, 7.338, 11.902], [5.906, 2.895, 12.456], [3.263, 0.778, 7.834], [5.832, 3.406, 9.295], [3.238, 4.817, 10.971], [3.914, 7.117, 8.88], [10.159, 9.804, 7.718], [5.699, 1.575, 11.52], [6.037, 6.415, 6.895], [4.265, 3.652, 8.861], [10.34, 3.789, 12.616], [5.841, 1.943, 9.95], [1.641, 3.706, 9.098], [4.142, 6.09, 11.463], [0.844, 1.93, 6.56], [7.196, 6.24, 8.054], [6.655, 10.052, 5.702], [10.175, 5.834, 5.574], [1.53, 1.895, 11.483], [0.098, 5.588, 10.007], [2.39, 1.992, 7.123], [0.769, 7.952, 10.793], [2.746, 0.876, 11.034], [7.415, 8.677, 6.097], [8.822, 9.365, 12.203], [9.937, 3.05, 10.198], [3.054, 0.943, 9.438], [9.21, 0.554, 8.229], [8.287, 7.394, 8.472], [10.507, 2.494, 11.623], [6.299, 2.237, 5.839], [8.869, 8.301, 5.452], [2.32, 8.373, 10.933], [10.222, 1.77, 7.76], [7.803, 4.668, 12.748], [6.906, 0.511, 11.693], [6.37, 4.393, 12.05], [7.6, 8.695, 7.739], [8.914, 0.256, 9.815], [2.43, 9.941, 7.364], [9.358, 5.011, 12.961], [6.65, 9.921, 19.495], [3.524, 4.17, 15.806], [4.48, 5.939, 17.792], [6.61, 8.548, 23.16], [3.731, 3.939, 17.742], [2.881, -0.18, 19.489], [3.112, 8.55, 23.162], [10.203, 7.4, 18.91], [10.491, 8.882, 16.674], [1.57, 1.822, 19.16], [7.98, 3.558, 18.001], [4.856, 6.145, 21.158], [9.561, 5.499, 14.551], [2.879, 0.898, 15.442], [4.854, 2.147, 22.734], [10.108, 6.109, 23.119], [1.358, 8.869, 21.349], [3.108, 3.295, 23.171], [9.121, 5.865, 16.781], [6.606, 0.854, 23.105], [2.694, 9.398, 16.732], [3.108, 9.984, 21.628], [1.35, 0.899, 21.149], [6.61, 9.985, 21.632], [4.854, 0.894, 21.148], [4.57, 0.364, 16.982], [10.109, 9.989, 21.635], [10.11, 8.552, 23.166], [10.125, 4.914, 19.518], [4.859, 8.867, 21.343], [8.358, 0.898, 21.152], [4.86, 7.401, 22.738], [4.755, 0.49, 18.904], [9.114, -0.26, 15.846], [1.356, 2.147, 22.739], [1.328, 1.963, 15.882], [6.603, 3.296, 23.162], [1.278, 6.017, 18.943], [1.012, 9.187, 18.42], [8.614, 6.04, 18.909], [8.361, 7.401, 22.739], [3.661, 2.213, 18.931], [6.606, 4.735, 21.638], [3.107, 4.736, 21.644], [5.381, 6.859, 19.244], [1.686, 3.204, 17.597], [1.359, 7.403, 22.744], [10.106, 0.856, 23.109], [2.362, 7.717, 18.885], [10.095, 2.256, 19.386], [10.382, 0.942, 15.068], [10.108, 4.739, 21.645], [8.362, 6.147, 21.157], [10.604, 7.249, 15.507], [3.804, 7.235, 15.059], [1.047, 0.68, 17.666], [8.359, 3.621, 21.352], [8.362, 8.87, 21.346], [2.89, 4.844, 19.489], [3.108, 6.108, 23.115], [10.074, -0.416, 19.551], [3.104, 0.854, 23.1], [1.357, 3.622, 21.357], [6.611, 6.105, 23.109], [3.458, 7.563, 16.979], [4.841, 8.474, 18.207], [4.854, 3.618, 21.346], [8.356, 2.149, 22.739], [10.106, 3.298, 23.171], [8.655, 1.058, 19.058], [1.566, 7.451, 14.299], [1.354, 6.15, 21.161], [8.515, 2.885, 16.904], [1.529, 6.425, 16.87], [8.615, 9.304, 13.561], [6.719, 5.336, 19.511], [2.744, 6.725, 14.381], [8.55, 1.523, 16.984], [2.699, 5.423, 13.938], [3.398, 0.044, 16.351], [7.33, 9.086, 18.599], [7.282, 7.719, 18.753], [5.659, 3.488, 17.53], [2.631, 4.342, 14.799], [9.322, 8.467, 14.423], [1.589, 3.505, 14.687], [8.972, 3.571, 15.808], [6.616, 1.888, 19.002], [9.148, 4.94, 15.784], [6.658, 3.018, 18.232], [7.869, 10.201, 14.272], [8.11, 9.735, 17.708]]}, "notes_on_the_results": {"known_limit": "The melt's height was fixed by an assumed volume for each oxide, mostly near its crystal's, so the added thickness largely repeats that input, and says little about which volumes suit a glass. Also, the blank's own HfO₂ opens about two Si–O–Si bridges a cell, and leaves about four more oxygens on one Si, so a gain in bridges against the blank needn't mean that a layer makes any. "}, "run_times": ["melt and quench of 2 cells with the learned potential PET-MAD, 64 runs (164 atoms): 2,351 to 4,803 s each on 4 vCPUs (AMD EPYC, Intel Xeon).", "r²SCAN relaxation, 128 runs (164 atoms): 96 to 655 s each on 16 vCPUs (AMD EPYC, Intel Xeon).", "HSE06 single point, 4 runs (164 atoms): 414 to 902 s each on 16 vCPUs (AMD EPYC, Intel Xeon)."]}